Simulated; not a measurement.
{"formula": "Sr2InPuO6", "space_group": "P2_1/c", "property": "band gap", "method": {"name": "HSE06, without phonons or spin–orbit coupling", "program": "dft", "known_error": "We have no test on such magnets, and in our tests on four magnetic dioxides of actinides HSE06 missed the measured gap by 0.3 eV on average."}, "notes": ["The least direct gap is taken within one spin.", "Spin–orbit coupling, which is left out, splits a partly filled f shell, and may change this gap markedly.", "Coordinates of k are in the reciprocal axes of the conventional cell.", "The remaining notes are on the crystal's structure and ground state.", "A partly filled 5f shell has several states in r²SCAN, and a calculation can end in one that is up to 0.1 eV per atom above the lowest, with another gap and another ranking of the magnetic orders.", "r²SCAN puts the filled 5f levels of plutonium too high and the empty ones too low, so the real gap may be much wider than r²SCAN's, as it was by 1.5 to 2 eV in our tests of three dioxides.", "r²SCAN can choose the wrong magnetic order, or give one to a crystal that really has none."], "caution": "The crystal's structure or ground state is in some doubt; see the notes after the results.", "structure": {"cell": {"a": 5.86, "b": 5.96, "c": 10.171, "beta": 125.01}, "sites": [["Sr", "4e", 0.239, 0.0424, 0.749], ["In", "2a", 0, 0, 0], ["Pu", "2d", 0.5, 0, 0.5], ["O", "4e", 0.1636, 0.2047, 0.4549], ["O", "4e", 0.2484, 0.711, 0.4521], ["O", "4e", 0.3401, 0.029, 0.2518]], "relaxed_in": "r²SCAN", "starting_structure": "a calculated one from the Alexandria database"}, "values": {"band_gap_eV": 2.84, "gap_type": "indirect", "valence_top_at": "zone-boundary point k = (0.5, 0, 0)", "conduction_bottom_at": "zone-boundary point k = (0, 0.5, 0.5)", "least_direct_gap_eV": 2.93, "least_direct_gap_at": "zone-boundary point k = (0, 0.5, 0.5)", "band_gap_with_spin_orbit_eV": null}, "ground_state": {"method": "r²SCAN", "program": "dft", "energy_above_hull_meV_per_atom": 1, "band_gap_eV": 1.2, "band_gap_with_spin_orbit_eV": 1.18, "magnetic_order": "ferromagnetic"}, "notes_on_the_results": {"notes": ["Both edges belong to the majority spin.", "HSE06 with spin–orbit coupling isn't set up here for magnets. The change that the coupling makes in r²SCAN would leave a gap of 2.81 eV, but what it does to this partly filled shell there needn't hold in HSE06.", "The remaining notes are on the crystal's structure and ground state.", "The ground state's moments on plutonium are the spins alone, without the orbital moments that spin–orbit coupling brings. The real moments on plutonium, and their order, may be quite different, or they may vanish."]}, "run_times": {"this_property": ["HSE06 single point with band energies, 2 runs (20 atoms, 24 k-points, bands at 5 k-points, spin-polarised): 19 to 25 min each on 16 vCPUs (Intel Xeon).", "PBEsol+U single point, 2 runs (20 atoms, 8 k-points, spin-polarised): 18 to 30 s each on 4 vCPUs (Intel Xeon).", "PBEsol+U search for the lowest filling of the orbitals (20 atoms, 8 k-points, spin-polarised, light settings): 70 s on 4 vCPUs (Intel Xeon).", "Together these used 12 vCPU-hours."]}}